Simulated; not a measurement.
{"title": "Te in place of Si, by its depth in Si(001)-2×1, with its top layer of As", "sort": "surface segregation", "process": "epitaxy on Si from the vapour, or its doping, pretreatment or contamination", "equation": "Te (deep) + Si (shallow) → Te (shallow) + Si (deep)", "surface": "Si(001)-2×1, with its top layer of As: rows of dimers, eight to a cell. It is clean.", "series": [{"series": "surface segregation, as the dopant changes (crystal: Si; face: (001)-2×1; cover: none; top layers: with its top layer of As; where the dopant replaces only Si, whose outermost layer is the buried second one)", "what_changes": "the dopant", "here": "Te"}, {"series": "surface segregation, as the top layers change (dopant: Te; crystal: Si; face: (001)-2×1; cover: none)", "what_changes": "the top layers", "here": "with its top layer of As, where the dopant replaces only Si, whose outermost layer is the buried second one"}], "method": {"slab": "The slab has 14 atomic layers, and was built at the bulk's r²SCAN+rVV10 lattice constants. Its lowest two layers are held, as is the underside's ending of H. The top's reconstruction and cover were chosen, and weren't tested against others. The dopant was relaxed from the lattice's sites, and from those with four neighbours in the lattice also with one bond stretched. No other form, such as an interstitial, was searched for. For this record DFT relaxed all but the 64 held atoms of the slab's 256 (Si₂₀₇As₁₆H₃₂Te), in a periodic cell of 15.37 by 15.37 Å at 90° (2.36 nm²) that is 32.5 Å high.", "dft": "Plane-wave PAW DFT in our DFT code, with a cutoff of 510 eV (around which the plane waves fade out), the single k-point (0.25, 0.25), Gaussian smearing of 0.02 eV and a dipole correction. Structures were converged on r²SCAN+rVV10's own forces, to 0.03 eV/Å unless a doubt says otherwise, by our optimiser, in which a learned potential only chooses the next point. Each energy is then a single point with a search for lower electronic states, magnetic ones included. The values in HSE06-D3(BJ), rev-vdW-DF2 and RPBE are such single points on r²SCAN+rVV10's structures, and not those methods' own minima or saddles. RPBE has no dispersion term, so can put a state that dispersion binds, as it does a large adsorbed molecule, far too high.", "search": "Each slab was relaxed by DFT from the built lattice, with no search for rebuilt forms, so a lower form may exist."}, "known_errors": ["This sort of step missed our check against measurements. Against 6 measured segregation enthalpies on Si(001) and Ge(001), r²SCAN+rVV10 was off by 0.29 eV on average (53% of their mean size), and too low in 4. On the same structures the error was 0.30 eV (53%) in HSE06-D3(BJ), 0.26 eV (47%) in rev-vdW-DF2, 0.28 eV (51%) in RPBE. Of 9 differences over 0.3 eV between those cases, r²SCAN+rVV10 had the right sign in 8, and was off by 0.39 eV (72%) on average. The references are all one laboratory's, from growth that may not have reached equilibrium, and no compound was checked.", "On our structures, mostly of non-metals, VASP's single points repeated 133 of r²SCAN+rVV10's barriers to 0.008 eV on average (1% of their mean size), and 159 reaction energies to 0.012 eV (1%). A finer k-mesh moved such values by under 0.01 eV on average (under 1%), and by 0.17 eV at most.", "Segregation energies can depend more on the k-mesh than that average, where the dopant gives a carrier. A dopant can also give its carrier to the surface's own states, and its energy then needn't have levelled off by the deep reference's layer.", "Energies are electronic ones, extrapolated to no smearing, with no zero-point, thermal or entropy terms and no spin–orbit coupling. They hold for this slab and coverage, and the slab's size wasn't varied for this case."], "doubts": ["Some of these results are doubtful; see the notes after them."], "values": [{"quantity": "segregation energy to the second atomic layer", "definition": "The neutral slab's energy with the Te atom there, less that with it in the ninth atomic layer, so it's negative where the shallower site is favoured. There is one Te atom to 236 Å² of the face, so neither state is the dilute bulk's.", "eV": {"r²SCAN+rVV10": -0.88, "HSE06-D3(BJ)": -0.89, "rev-vdW-DF2": -0.86, "RPBE": -0.86}, "agreement": "The slab's 3 methods with dispersion agree on the sign, and span 0.03 eV, or 3% of r²SCAN+rVV10's value. RPBE, without dispersion, has the same sign as r²SCAN+rVV10."}, {"quantity": "segregation energy to the third atomic layer (between the dimer rows)", "definition": "As for the value before, at this site.", "eV": {"r²SCAN+rVV10": -0.09, "HSE06-D3(BJ)": -0.06, "rev-vdW-DF2": -0.12, "RPBE": -0.14}, "agreement": "The slab's 3 methods with dispersion agree on the sign, and span 0.06 eV. RPBE, without dispersion, has the same sign as r²SCAN+rVV10."}, {"quantity": "segregation energy to the third atomic layer (under a dimer row)", "definition": "As for the value before, at this site.", "eV": {"r²SCAN+rVV10": -0.03, "HSE06-D3(BJ)": -0.15, "rev-vdW-DF2": -0.1, "RPBE": -0.08}, "agreement": "The slab's 3 methods with dispersion agree on the sign, and span 0.12 eV."}, {"quantity": "segregation energy to the fourth atomic layer (between the dimer rows)", "definition": "As for the value before, at this site.", "eV": {"r²SCAN+rVV10": -0.23, "HSE06-D3(BJ)": -0.35, "rev-vdW-DF2": -0.22, "RPBE": -0.22}, "agreement": "The slab's 3 methods with dispersion agree on the sign, and span 0.13 eV, or 57% of r²SCAN+rVV10's value. RPBE, without dispersion, has the same sign as r²SCAN+rVV10."}, {"quantity": "segregation energy to the fourth atomic layer (under a dimer row)", "definition": "As for the value before, at this site.", "eV": {"r²SCAN+rVV10": 0.23, "HSE06-D3(BJ)": 0.08, "rev-vdW-DF2": 0.28, "RPBE": 0.37}, "agreement": "The slab's 3 methods with dispersion agree on the sign, and span 0.20 eV, or 87% of r²SCAN+rVV10's value. RPBE, without dispersion, has the same sign as r²SCAN+rVV10."}, {"quantity": "segregation energy to the sixth atomic layer", "definition": "As for the value before, at this site.", "eV": {"r²SCAN+rVV10": -0.01, "HSE06-D3(BJ)": -0.02, "rev-vdW-DF2": -0.01, "RPBE": -0.01}, "agreement": "The slab's 3 methods with dispersion agree on the sign, and span 0.01 eV."}], "notes": ["HSE06-D3(BJ)'s values are less sure, since the program warned of the state “Te in the fourth atomic layer (between the dimer rows)” and the state “Te in the fourth atomic layer (under a dimer row)” (dispersion reference change, gap may close)."], "states": {"about": "All of these are r²SCAN+rVV10's, unless a key names another method. An atom's number is its place in the cell, and a bonded neighbour is any atom within about 1.3 times the sum of the covalent radii, which at a saddle can be a mere contact. Bader's charges are left out where their basins were doubtful, and on a slab with covalent bonds between like atoms, where their signs can mislead. Löwdin's are on another scale, and are too positive by the electrons that their orbitals miss, as their mean shows. A slab's gap and edges are those of the whole thin slab at its k-points, surface states and underside included, so they aren't the material's own. Those points omit Γ, so they can overstate even the slab's gap, and serve only to compare states. The dipole is the whole cell's, and is positive where its positive end is on top.", "each": [{"state": "Te in the second atomic layer", "formula": "Si₂₀₇As₁₆H₃₂Te", "forms_relaxed_by_dft": 5, "bonded_neighbours_Å": {"Te23": "Si39 2.64, Si38 2.68, As11 2.90, As7 2.90"}, "loewdin_charges_e": {"Te23": 0.34, "mean of all atoms": 0.04}, "gap_eV": {"r²SCAN+rVV10": 0.73, "HSE06-D3(BJ)": 0.98}, "band_edges_from_the_vacuum_eV": {"r²SCAN+rVV10": {"highest_filled": -5.04, "lowest_empty": -4.31}, "HSE06-D3(BJ)": {"highest_filled": -5.09, "lowest_empty": -4.11}}, "dipole_e_Å": -0.68, "positions_Å": "As7 8.66 3.41 24.99; As11 8.66 8.12 24.98; Te23 7.62 5.76 23.66; Si38 5.60 5.77 21.90; Si39 9.59 5.77 21.89"}, {"state": "Te in the third atomic layer (between the dimer rows)", "formula": "Si₂₀₇As₁₆H₃₂Te", "forms_relaxed_by_dft": 3, "bonded_neighbours_Å": {"Te38": "Si54 2.71, Si58 2.72, Si22 2.73, Si23 2.73"}, "loewdin_charges_e": {"Te38": 0.29, "mean of all atoms": 0.04}, "gap_eV": {"r²SCAN+rVV10": 0.26, "HSE06-D3(BJ)": 0.4}, "band_edges_from_the_vacuum_eV": {"r²SCAN+rVV10": {"highest_filled": -4.5, "lowest_empty": -4.24}, "HSE06-D3(BJ)": {"highest_filled": -4.45, "lowest_empty": -4.05}}, "dipole_e_Å": -0.55, "positions_Å": "Si22 3.37 5.76 23.50; Si23 8.16 5.75 23.50; Te38 5.77 5.77 22.20; Si54 5.77 3.63 20.54; Si58 5.76 7.91 20.52"}, {"state": "Te in the third atomic layer (under a dimer row)", "formula": "Si₂₀₇As₁₆H₃₂Te", "forms_relaxed_by_dft": 3, "bonded_neighbours_Å": {"Te39": "Si59 2.55, Si55 2.55, Si24 2.57"}, "loewdin_charges_e": {"Te39": 0.33, "mean of all atoms": 0.04}, "gap_eV": {"r²SCAN+rVV10": 0.73, "HSE06-D3(BJ)": 1.01}, "band_edges_from_the_vacuum_eV": {"r²SCAN+rVV10": {"highest_filled": -5.16, "lowest_empty": -4.43}, "HSE06-D3(BJ)": {"highest_filled": -5.25, "lowest_empty": -4.24}}, "dipole_e_Å": -0.84, "positions_Å": "Si24 11.41 5.77 23.35; Te39 9.34 5.77 21.82; Si55 9.63 3.72 20.32; Si59 9.63 7.81 20.32"}, {"state": "Te in the fourth atomic layer (between the dimer rows)", "formula": "Si₂₀₇As₁₆H₃₂Te", "forms_relaxed_by_dft": 3, "bonded_neighbours_Å": {"Te58": "Si75 2.62, Si74 2.62, Si42 2.64"}, "loewdin_charges_e": {"Te58": 0.27, "mean of all atoms": 0.04}, "gap_eV": {"r²SCAN+rVV10": 0.6, "HSE06-D3(BJ)": 0.85}, "band_edges_from_the_vacuum_eV": {"r²SCAN+rVV10": {"highest_filled": -5.03, "lowest_empty": -4.42}, "HSE06-D3(BJ)": {"highest_filled": -5.09, "lowest_empty": -4.24}}, "dipole_e_Å": -0.82, "positions_Å": "Si42 5.77 9.72 22.20; Te58 5.76 7.52 20.75; Si74 3.77 7.72 19.06; Si75 7.77 7.72 19.06"}, {"state": "Te in the fourth atomic layer (under a dimer row)", "formula": "Si₂₀₇As₁₆H₃₂Te", "forms_relaxed_by_dft": 3, "bonded_neighbours_Å": {"Te59": "Si43 2.57, Si39 2.57, Si76 2.69, Si75 2.69"}, "loewdin_charges_e": {"Te59": 0.35, "mean of all atoms": 0.04}, "gap_eV": {"r²SCAN+rVV10": 0.2, "HSE06-D3(BJ)": 0.33}, "band_edges_from_the_vacuum_eV": {"r²SCAN+rVV10": {"highest_filled": -4.36, "lowest_empty": -4.16}, "HSE06-D3(BJ)": {"highest_filled": -4.28, "lowest_empty": -3.95}}, "dipole_e_Å": -0.42, "positions_Å": "Si39 9.61 5.62 21.82; Si43 9.61 9.75 21.82; Te59 9.61 7.69 20.29; Si75 7.23 7.69 19.04; Si76 11.99 7.69 19.04"}, {"state": "Te in the sixth atomic layer", "formula": "Si₂₀₇As₁₆H₃₂Te", "forms_relaxed_by_dft": 3, "bonded_neighbours_Å": {"Te87": "Si102 2.63, Si71 2.66, Si75 2.68, Si103 2.73"}, "loewdin_charges_e": {"Te87": 0.31, "mean of all atoms": 0.04}, "gap_eV": {"r²SCAN+rVV10": 0.25, "HSE06-D3(BJ)": 0.36}, "band_edges_from_the_vacuum_eV": {"r²SCAN+rVV10": {"highest_filled": -4.53, "lowest_empty": -4.29}, "HSE06-D3(BJ)": {"highest_filled": -4.44, "lowest_empty": -4.08}}, "dipole_e_Å": -0.6, "positions_Å": "Si71 7.60 3.61 19.39; Si75 7.59 7.95 19.42; Te87 7.66 5.78 17.86; Si102 5.54 5.77 16.31; Si103 9.90 5.76 16.30"}, {"state": "Te in the ninth atomic layer", "formula": "Si₂₀₇As₁₆H₃₂Te", "forms_relaxed_by_dft": 3, "bonded_neighbours_Å": {"Te139": "Si122 2.65, Si151 2.66, Si155 2.67, Si123 2.72"}, "loewdin_charges_e": {"Te139": 0.31, "mean of all atoms": 0.04}, "gap_eV": {"r²SCAN+rVV10": 0.26, "HSE06-D3(BJ)": 0.37}, "band_edges_from_the_vacuum_eV": {"r²SCAN+rVV10": {"highest_filled": -4.6, "lowest_empty": -4.34}, "HSE06-D3(BJ)": {"highest_filled": -4.5, "lowest_empty": -4.13}}, "dipole_e_Å": -0.75, "positions_Å": "Si122 5.54 7.69 15.27; Si123 9.93 7.68 15.41; Te139 7.74 7.69 13.79; Si151 7.69 5.53 12.25; Si155 7.68 9.86 12.24"}]}, "notes_on_the_results": {"doubts": ["As DFT relaxed the state “Te in the third atomic layer (under a dimer row)”, As7–Te39, As12–Te39 and Si23–Te39 parted.", "The slab is bonded otherwise in the state “Te in the third atomic layer (under a dimer row)” than in “Te in the ninth atomic layer” (Si23–Te39 parted), so the energy between them includes that rebuilding.", "The slab is bonded otherwise in the state “Te in the fourth atomic layer (between the dimer rows)” than in “Te in the ninth atomic layer” (Si38–Te58 parted), so the energy between them includes that rebuilding."]}, "run_times": ["r²SCAN+rVV10 relaxation in our DFT code, with the learned potential PET-MAD choosing the steps, 23 runs (256 atoms): 274 to 903 s each on 16 vCPUs (AMD EPYC, Intel Xeon).", "r²SCAN+rVV10 single point in our DFT code, with a search for lower electronic states, 23 runs (256 atoms): 473 to 2,024 s each on 16 vCPUs (AMD EPYC, AMD EPYC 9755, Intel Xeon, Intel Xeon 6975P-C).", "rev-vdW-DF2 single point in our DFT code, with a search for lower electronic states, 6 runs (256 atoms): 168 to 507 s each on 16 vCPUs (AMD EPYC, Intel Xeon).", "RPBE single point in our DFT code, with a search for lower electronic states, 7 runs (256 atoms): 148 to 443 s each on 16 vCPUs (AMD EPYC, Intel Xeon).", "HSE06-D3(BJ) single point in our DFT code, with a search for lower electronic states, 7 runs (256 atoms): 41 to 49 s each on one H100.", "a run of our DFT code that needed more memory (256 atoms): 204 s on 16 vCPUs (AMD EPYC).", "rev-vdW-DF2 single point in our DFT code, with a search for lower electronic states (256 atoms): 237 s on 32 vCPUs (Intel Xeon)."]}